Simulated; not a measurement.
{"series": "on β-Si₃N₄(0001) with 6.0 NH₂ and 6.0 NH per nm²: first a precursor of Al binds at N–H and loses Me as CH₄; and in this step the grafted group loses Me as CH₄ to another N–H", "what_changes": "the rest of the precursor", "about": "These values are gathered from the members' own records, and the series may have further members that aren't given here. A pair of members is compared in the methods that have both. The methods disagree on it if two put it in opposite orders, each by more than any stated margin, and it's otherwise too close to tell if one is within that margin. Signs are counted likewise. A percentage is null where the mean size is within the margin. Agreement between methods doesn't show that they're right.", "quantities": [{"quantity": "the barrier from the lowest earlier minimum on the surface to the saddle, in eV", "methods_and_checks": ["Plane-wave PAW DFT on slabs in VASP 6.6.1, with no zero-point terms. A learned potential proposed the structures, r²SCAN+rVV10 converged them, and any other method is a single point on those. This sort of step missed our check against measurements. Against 4 measured apparent activation energies, of silanes with silica's OH and of water with Al–CH₃, with zero-point terms added, r²SCAN+rVV10 was off by 0.27 eV on average (31% of their mean size), and too low in 2. On the same structures the error was 0.26 eV (30%) in HSE06-D3(BJ), 0.28 eV (33%) in rev-vdW-DF2, 0.48 eV (56%) in RPBE. Of 5 differences over 0.3 eV between those cases, r²SCAN+rVV10 had the right sign in 3, and was off by 0.45 eV (55%) on average. One reference was measured in supercritical CO₂, and one is our slope through two measured rates. No barrier of a metal precursor, or on a nitride, was checked. As a rough test of energies, one molecule's ligand exchanges in r²SCAN+rVV10 released this share of a whole cycle's measured heat, which includes the film's condensation: 72% for Al₂O₃. These checks, and any counts of repeated searches, are from calculations in our DFT code, another code. On our DFT code's structures for 81 cases, VASP's barriers and energies differed from that code's by a mean 0.016 eV in r²SCAN+rVV10 (1.4% of their mean size), by 0.009 eV or less in HSE06-D3(BJ) and RPBE (under 1%), and by 0.031 eV in rev-vdW-DF2 (3%). In the 38 quickest of 64 cases that were repeated whole, r²SCAN+rVV10's values differed by a median 0.013 eV (1%). But three of those searches ended with another path or site, and had values up to fourfold, or 1.5 eV, apart. RPBE has no dispersion term, so can put a state that dispersion binds, as it does a large adsorbed molecule, far too high. The methods' agreement is therefore also counted without it. A value “on a cluster” is a hybrid's on the slab, corrected to the named method on a cluster that is cut from it, and so isn't independent of that hybrid's."], "members": [{"member": "AlMe₂(OiPr) monomer", "note": "Its own record lists a doubt. Its path starts with a bond already parted, so its barrier may be only a later part's.", "r²SCAN+rVV10": 1.02, "HSE06-D3(BJ)": 1.03, "rev-vdW-DF2": 0.99, "RPBE": 0.79, "ωB97M-V on a cluster": 1.18}, {"member": "AlMe₃ monomer", "note": "Its own record lists a doubt. Its path starts with a bond already parted, so its barrier may be only a later part's.", "r²SCAN+rVV10": 0.58, "HSE06-D3(BJ)": 0.63, "rev-vdW-DF2": 0.56, "RPBE": 0.54, "ωB97M-V on a cluster": 0.8}], "agreement": {"margin": 0.03, "all methods but RPBE and ωB97M-V on a cluster": {"on_each_member's_sign": {"agree": 2, "disagree": 0}, "on_each_pair's_order": {"agree": 1, "disagree": 0}}, "all methods": {"on_each_member's_sign": {"agree": 2, "disagree": 0}, "on_each_pair's_order": {"agree": 1, "disagree": 0}}, "HSE06-D3(BJ) against r²SCAN+rVV10": {"on_each_member's_sign": {"agree": 2, "disagree": 0}, "on_each_pair's_order": {"agree": 1, "disagree": 0}, "mean_difference": 0.03, "mean_absolute_difference_as_percent_of_the_mean_size": 3.8, "mean_absolute_difference_in_changes_between_members_as_percent_of_their_mean_size": 9.1}, "rev-vdW-DF2 against r²SCAN+rVV10": {"on_each_member's_sign": {"agree": 2, "disagree": 0}, "on_each_pair's_order": {"agree": 1, "disagree": 0}, "mean_difference": -0.025, "mean_absolute_difference_as_percent_of_the_mean_size": 3.1, "mean_absolute_difference_in_changes_between_members_as_percent_of_their_mean_size": 2.3}, "RPBE against r²SCAN+rVV10": {"on_each_member's_sign": {"agree": 2, "disagree": 0}, "on_each_pair's_order": {"agree": 1, "disagree": 0}, "mean_difference": -0.135, "mean_absolute_difference_as_percent_of_the_mean_size": 16.9, "mean_absolute_difference_in_changes_between_members_as_percent_of_their_mean_size": 43.2}, "ωB97M-V on a cluster against r²SCAN+rVV10": {"on_each_member's_sign": {"agree": 2, "disagree": 0}, "on_each_pair's_order": {"agree": 1, "disagree": 0}, "mean_difference": 0.19, "mean_absolute_difference_as_percent_of_the_mean_size": 23.8, "mean_absolute_difference_in_changes_between_members_as_percent_of_their_mean_size": 13.6}}}, {"quantity": "the largest rise on the whole way from the reactants to the products, any desorption included, in eV", "methods_and_checks": ["Plane-wave PAW DFT on slabs in VASP 6.6.1, with no zero-point terms. A learned potential proposed the structures, r²SCAN+rVV10 converged them, and any other method is a single point on those. This sort of step missed our check against measurements. Against 4 measured apparent activation energies, of silanes with silica's OH and of water with Al–CH₃, with zero-point terms added, r²SCAN+rVV10 was off by 0.27 eV on average (31% of their mean size), and too low in 2. On the same structures the error was 0.26 eV (30%) in HSE06-D3(BJ), 0.28 eV (33%) in rev-vdW-DF2, 0.48 eV (56%) in RPBE. Of 5 differences over 0.3 eV between those cases, r²SCAN+rVV10 had the right sign in 3, and was off by 0.45 eV (55%) on average. One reference was measured in supercritical CO₂, and one is our slope through two measured rates. No barrier of a metal precursor, or on a nitride, was checked. As a rough test of energies, one molecule's ligand exchanges in r²SCAN+rVV10 released this share of a whole cycle's measured heat, which includes the film's condensation: 72% for Al₂O₃. These checks, and any counts of repeated searches, are from calculations in our DFT code, another code. On our DFT code's structures for 81 cases, VASP's barriers and energies differed from that code's by a mean 0.016 eV in r²SCAN+rVV10 (1.4% of their mean size), by 0.009 eV or less in HSE06-D3(BJ) and RPBE (under 1%), and by 0.031 eV in rev-vdW-DF2 (3%). In the 38 quickest of 64 cases that were repeated whole, r²SCAN+rVV10's values differed by a median 0.013 eV (1%). But three of those searches ended with another path or site, and had values up to fourfold, or 1.5 eV, apart. RPBE has no dispersion term, so can put a state that dispersion binds, as it does a large adsorbed molecule, far too high. The methods' agreement is therefore also counted without it. A value “on a cluster” is a hybrid's on the slab, corrected to the named method on a cluster that is cut from it, and so isn't independent of that hybrid's."], "members": [{"member": "AlMe₂(OiPr) monomer", "note": "Its own record lists a doubt. Its path starts with a bond already parted, so its barrier may be only a later part's.", "r²SCAN+rVV10": 1.02, "HSE06-D3(BJ)": 1.03, "rev-vdW-DF2": 0.99, "RPBE": 0.79, "ωB97M-V on a cluster": 1.18}, {"member": "AlMe₃ monomer", "note": "Its own record lists a doubt. Its path starts with a bond already parted, so its barrier may be only a later part's.", "r²SCAN+rVV10": 0.58, "HSE06-D3(BJ)": 0.63, "rev-vdW-DF2": 0.56, "RPBE": 0.54, "ωB97M-V on a cluster": 0.8}], "agreement": {"margin": 0.03, "all methods but RPBE and ωB97M-V on a cluster": {"on_each_member's_sign": {"agree": 2, "disagree": 0}, "on_each_pair's_order": {"agree": 1, "disagree": 0}}, "all methods": {"on_each_member's_sign": {"agree": 2, "disagree": 0}, "on_each_pair's_order": {"agree": 1, "disagree": 0}}, "HSE06-D3(BJ) against r²SCAN+rVV10": {"on_each_member's_sign": {"agree": 2, "disagree": 0}, "on_each_pair's_order": {"agree": 1, "disagree": 0}, "mean_difference": 0.03, "mean_absolute_difference_as_percent_of_the_mean_size": 3.8, "mean_absolute_difference_in_changes_between_members_as_percent_of_their_mean_size": 9.1}, "rev-vdW-DF2 against r²SCAN+rVV10": {"on_each_member's_sign": {"agree": 2, "disagree": 0}, "on_each_pair's_order": {"agree": 1, "disagree": 0}, "mean_difference": -0.025, "mean_absolute_difference_as_percent_of_the_mean_size": 3.1, "mean_absolute_difference_in_changes_between_members_as_percent_of_their_mean_size": 2.3}, "RPBE against r²SCAN+rVV10": {"on_each_member's_sign": {"agree": 2, "disagree": 0}, "on_each_pair's_order": {"agree": 1, "disagree": 0}, "mean_difference": -0.135, "mean_absolute_difference_as_percent_of_the_mean_size": 16.9, "mean_absolute_difference_in_changes_between_members_as_percent_of_their_mean_size": 43.2}, "ωB97M-V on a cluster against r²SCAN+rVV10": {"on_each_member's_sign": {"agree": 2, "disagree": 0}, "on_each_pair's_order": {"agree": 1, "disagree": 0}, "mean_difference": 0.19, "mean_absolute_difference_as_percent_of_the_mean_size": 23.8, "mean_absolute_difference_in_changes_between_members_as_percent_of_their_mean_size": 13.6}}}, {"quantity": "the reaction energy, in eV", "methods_and_checks": ["Plane-wave PAW DFT on slabs in VASP 6.6.1, with no zero-point terms. A learned potential proposed the structures, r²SCAN+rVV10 converged them, and any other method is a single point on those. This sort of step missed our check against measurements. Against 4 measured apparent activation energies, of silanes with silica's OH and of water with Al–CH₃, with zero-point terms added, r²SCAN+rVV10 was off by 0.27 eV on average (31% of their mean size), and too low in 2. On the same structures the error was 0.26 eV (30%) in HSE06-D3(BJ), 0.28 eV (33%) in rev-vdW-DF2, 0.48 eV (56%) in RPBE. Of 5 differences over 0.3 eV between those cases, r²SCAN+rVV10 had the right sign in 3, and was off by 0.45 eV (55%) on average. One reference was measured in supercritical CO₂, and one is our slope through two measured rates. No barrier of a metal precursor, or on a nitride, was checked. As a rough test of energies, one molecule's ligand exchanges in r²SCAN+rVV10 released this share of a whole cycle's measured heat, which includes the film's condensation: 72% for Al₂O₃. These checks, and any counts of repeated searches, are from calculations in our DFT code, another code. On our DFT code's structures for 81 cases, VASP's barriers and energies differed from that code's by a mean 0.016 eV in r²SCAN+rVV10 (1.4% of their mean size), by 0.009 eV or less in HSE06-D3(BJ) and RPBE (under 1%), and by 0.031 eV in rev-vdW-DF2 (3%). In the 38 quickest of 64 cases that were repeated whole, r²SCAN+rVV10's values differed by a median 0.013 eV (1%). But three of those searches ended with another path or site, and had values up to fourfold, or 1.5 eV, apart. RPBE has no dispersion term, so can put a state that dispersion binds, as it does a large adsorbed molecule, far too high. The methods' agreement is therefore also counted without it. A value “on a cluster” is a hybrid's on the slab, corrected to the named method on a cluster that is cut from it, and so isn't independent of that hybrid's."], "members": [{"member": "AlMe₂(OiPr) monomer", "note": "Its own record lists a doubt. Its path starts with a bond already parted, so its barrier may be only a later part's.", "r²SCAN+rVV10": -0.47, "HSE06-D3(BJ)": -0.48, "rev-vdW-DF2": -0.5, "RPBE": -1.36}, {"member": "AlMe₃ monomer", "note": "Its own record lists a doubt. Its path starts with a bond already parted, so its barrier may be only a later part's.", "r²SCAN+rVV10": -0.89, "HSE06-D3(BJ)": -0.87, "rev-vdW-DF2": -0.91, "RPBE": -1.6, "ωB97M-V on a cluster": -0.83}], "agreement": {"margin": 0.03, "all methods but RPBE and ωB97M-V on a cluster": {"on_each_member's_sign": {"agree": 2, "disagree": 0}, "on_each_pair's_order": {"agree": 1, "disagree": 0}}, "all methods": {"on_each_member's_sign": {"agree": 2, "disagree": 0}, "on_each_pair's_order": {"agree": 1, "disagree": 0}}, "HSE06-D3(BJ) against r²SCAN+rVV10": {"on_each_member's_sign": {"agree": 2, "disagree": 0}, "on_each_pair's_order": {"agree": 1, "disagree": 0}, "mean_difference": 0.005, "mean_absolute_difference_as_percent_of_the_mean_size": 2.2, "mean_absolute_difference_in_changes_between_members_as_percent_of_their_mean_size": 7.1}, "rev-vdW-DF2 against r²SCAN+rVV10": {"on_each_member's_sign": {"agree": 2, "disagree": 0}, "on_each_pair's_order": {"agree": 1, "disagree": 0}, "mean_difference": -0.025, "mean_absolute_difference_as_percent_of_the_mean_size": 3.7, "mean_absolute_difference_in_changes_between_members_as_percent_of_their_mean_size": 2.4}, "RPBE against r²SCAN+rVV10": {"on_each_member's_sign": {"agree": 2, "disagree": 0}, "on_each_pair's_order": {"agree": 1, "disagree": 0}, "mean_difference": -0.8, "mean_absolute_difference_as_percent_of_the_mean_size": 117.6, "mean_absolute_difference_in_changes_between_members_as_percent_of_their_mean_size": 42.9}}}]}